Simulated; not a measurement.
{"formula": "La2TiVN5", "space_group": "Cmc2_1", "property": "elastic stiffness", "method": {"name": "r²SCAN, from the stresses under strains of about 1% with the atoms relaxed, at 0 K", "program": "dft", "known_error": "In our tests of r²SCAN on semiconductors and insulators without moments, the bulk modulus was typically 6% from the measured one (167 crystals), and the shear modulus 4%, mostly too high (57)."}, "notes": ["The constants are the independent ones, in Voigt's notation, with x along a and y in the plane of a and b.", "The first three moduli are a polycrystal's, as Hill's means of Reuss's and Voigt's bounds, and they give the sound speeds and the Debye temperature. The hydrostatic bulk modulus is a single crystal's, in the limit of zero pressure. The minimum conductivity is Cahill's estimate of what vibrations alone would carry in the same solid fully disordered, at high temperature, and isn't the crystal's.", "An elastically stable crystal can still have unstable vibrations."], "values": {"bulk_modulus_GPa": 142, "shear_modulus_GPa": 63.2, "young_modulus_GPa": 165, "poisson_ratio": 0.31, "elastically_stable": true, "density_g_per_cm3": 6.04, "hydrostatic_bulk_modulus_GPa": 139, "bulk_modulus_bounds_GPa": [139, 144], "shear_modulus_bounds_GPa": [58.7, 67.7], "universal_anisotropy_index": 0.79, "bulk_over_shear_modulus": 2.24, "young_moduli_along_x_y_z_GPa": [246, 109, 103], "linear_compressibilities_along_x_y_z_per_TPa": [1.88, 1.64, 3.65], "longitudinal_sound_speed_km_per_s": 6.11, "transverse_sound_speed_km_per_s": 3.23, "mean_sound_speed_km_per_s": 3.61, "debye_temperature_K": 450, "minimum_lattice_thermal_conductivity_W_per_m_K": 1.2}, "structure": {"cell": {"a": 3.32, "b": 14.193, "c": 10.419}, "sites": [["La", "4a", 0, 0.1173, 0], ["La", "4a", 0, 0.1345, 0.358], ["Ti", "4a", 0, 0.21, 0.6479], ["V", "4a", 0, 0.4431, 0.2375], ["N", "4a", 0, 0.0399, 0.6583], ["N", "4a", 0, 0.2924, 0.0272], ["N", "4a", 0, 0.3231, 0.2909], ["N", "4a", 0, 0.3386, 0.6711], ["N", "4a", 0, 0.4979, 0.8839]], "relaxed_in": "r²SCAN", "starting_structure": "a calculated one from the Alexandria database"}, "ground_state": {"method": "r²SCAN", "program": "dft", "energy_above_hull_meV_per_atom": 27, "magnetic_order": "none"}, "notes_on_the_results": {"notes": ["The remaining notes are on the crystal's structure and ground state.", "At its size, the gap in r²SCAN is typically 20 to 40% too narrow, by our tests, and can be under half the real one."]}, "run_times": {"this_property": ["r²SCAN relaxation in a fixed cell for the elastic constants, 7 runs (18 atoms, 80 k-points): from 20 s (5 steps) to 39 s (7 steps) on 16 vCPUs (AMD EPYC), summing to 3.5 min."]}}